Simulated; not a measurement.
{"formula": "MgV4O8", "space_group": "Pm", "property": "effective masses", "method": {"name": "r²SCAN+U without spin–orbit coupling or phonons, as the bare bands' conductivity masses, averaged over each edge's carriers at 300 K", "program": "The DFT code and BoltzTraP2 26.3.1"}, "notes": ["A carrier's mass is the harmonic mean over directions.", "The distance to the next band is the least at one k-point, among the states within 0.1 eV of the edge.", "A density-of-states mass is that of one band with both spins which would hold as many carriers.", "The moments are held in their order, which a real crystal may have lost at 300 K. Another order, even of nearly the same energy, can halve or double a heavy mass.", "These masses can depend strongly on the U, and with the same U two codes differed by a quarter in one of our tests. Real carriers in such a crystal may hop as small polarons, which are left out.", "Coordinates of k are in the reciprocal axes of the conventional cell.", "The remaining notes are on the crystal's structure and ground state.", "In our tests on oxides, the gap in r²SCAN with a U missed measured ones by 0.5 eV on average, and was about as often too wide as too narrow.", "r²SCAN+U can choose the wrong magnetic order, or give one to a crystal that really has none."], "caution": "Some of these results are doubtful; see the notes after them.", "values": {"electron_mass_mₑ": 4.6, "electron_masses_by_direction_mₑ": {"at 5° from the normal to the ab plane": 2.2, "along b": 8.7, "at 5° from a": 13}, "electron_density_of_states_mass_mₑ": 3.3, "effective_density_of_conduction_states_at_300_K_per_cm3": 1.5e+20, "conduction_bottom_at": "zone-boundary point k = (0.5, 0, 0)", "distance_to_the_next_conduction_band_of_its_spin_eV": 0.29, "distance_to_the_conduction_bottom_of_the_other_spin_eV": 1.09, "hole_mass_mₑ": 3.8, "hole_masses_by_direction_mₑ": {"along a": 2.3, "along b": 3.1, "normal to the ab plane": 29}, "hole_density_of_states_mass_mₑ": 4.5, "effective_density_of_valence_states_at_300_K_per_cm3": 2.4e+20, "valence_top_at": "near k = (0, 0.38, 0.5)", "distance_to_the_next_valence_band_of_its_spin_eV": 0.09, "distance_to_the_valence_top_of_the_other_spin_eV": 2.38}, "structure": {"cell": {"a": 5.036, "b": 2.991, "c": 9.133, "beta": 90.82}, "sites": [["Mg", "1a", 0, 0, 0], ["V", "1a", 0.0051, 0, 0.3046], ["V", "1a", 0.3922, 0, 0.7728], ["V", "1b", 0.4929, 0.5, 0.0739], ["V", "1b", 0.8891, 0.5, 0.5658], ["O", "1a", 0.0857, 0, 0.6673], ["O", "1a", 0.2992, 0, 0.1643], ["O", "1a", 0.6301, 0, 0.9421], ["O", "1a", 0.7481, 0, 0.4403], ["O", "1b", 0.1503, 0.5, 0.4063], ["O", "1b", 0.2148, 0.5, 0.9089], ["O", "1b", 0.5697, 0.5, 0.6883], ["O", "1b", 0.8541, 0.5, 0.1653]], "relaxed_in": "r²SCAN+U (U = 1 eV on V)", "starting_structure": "a calculated one from the Materials Project"}, "ground_state": {"method": "r²SCAN+U", "program": "dft", "energy_above_hull_meV_per_atom": 82, "magnetic_order": "ferromagnetic"}, "notes_on_the_results": {"notes": ["The gap of these bands, 0.24 eV, is well under HSE06's, 1.43, but HSE06 can overstate the gaps of such compounds, so either may be the nearer.", "The real crystal may be a metal, without these band edges.", "The remaining notes are on the crystal's structure and ground state.", "The crystal's relaxation began in space group P1 with 13 atoms in the primitive cell, and ended within 0.03 Å of the higher symmetry of space group Pm.", "Another structure of this formula, one from the Materials Project in space group C2/m, lies 15 meV per atom below the crystal."], "on_the_method": {"known_error": "We have no test on magnets or on bands as narrow as its electrons' and holes', whose masses depend strongly on the functional and the U, and whose real carriers often hop as small polarons."}}, "run_times": {"this_property": ["r²SCAN+U single point with band energies, 6 runs (13 atoms, 256 k-points, spin-polarised): from 20 s (bands at 1 k-point) to 58 s (bands at 293 k-points) on 16 vCPUs (AMD EPYC), summing to 4.4 min.", "BoltzTraP2, band interpolation and Boltzmann transport (13 atoms, 7 bands, 707 irreducible k-points): 23 s on 4 vCPUs (Intel Xeon).", "Together these used 72 vCPU-minutes."]}}